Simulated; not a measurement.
{"series": "Ag–O pairs in conductors", "what_changes": "the host", "about": "These values are gathered from the members' own records, and the series may have further members that aren't given here. A pair of members is compared in the methods that have both. The methods disagree on it if two put it in opposite orders, each by more than any stated margin, and it's otherwise too close to tell if one is within that margin. Signs are counted likewise. A percentage is null where the mean size is within the margin. Agreement between methods doesn't show that they're right.", "quantities": [{"quantity": "the greatest binding energy among the forms calculated, positive where the two attract, in eV", "methods_and_checks": ["Plane-wave PAW DFT in VASP 6.6.1, at 0 K and with no zero-point energy, in one periodic supercell of the ideal crystal. The learned potential PET-MAD proposed starts, and r²SCAN relaxed them. PBEsol and RPBE are single points on those structures, scaled to each one's own volume, and might themselves prefer others. All three share r²SCAN's corrections for a denser k-mesh and for elastic images. Against five measured pairs of substitutional metals in Cu and Ag, r²SCAN's mean error is 0.03 eV (29%), and it missed our mark on their differences, so close members may be out of order. It binds six measured pairs with interstitial guests in Nb and Ta 8 to 80% too weakly, which met our mark for two interstitials, and missed it for an interstitial with a substitutional guest. Compounds haven't been checked. In three tests in Al and Cu, a larger cell moved r²SCAN's values by 0.001 to 0.08 eV (2 to 60%)."], "members": [{"member": "Cu, with Ag (in place of Cu) and O (between the sites)", "note": "r²SCAN's are 3.01 Å apart.", "r²SCAN": 0.132, "PBEsol": 0.119, "RPBE": 0.105}, {"member": "Mo, with Ag (in place of Mo) and O (between the sites)", "note": "r²SCAN's are 2.61 Å apart. Its own record lists doubts.", "r²SCAN": 0.625, "PBEsol": 0.589, "RPBE": 0.602}], "agreement": {"margin": 0.02, "all methods": {"on_each_member's_sign": {"agree": 2, "disagree": 0}, "on_each_pair's_order": {"agree": 1, "disagree": 0}}, "PBEsol against r²SCAN": {"on_each_member's_sign": {"agree": 2, "disagree": 0}, "on_each_pair's_order": {"agree": 1, "disagree": 0}, "mean_difference": -0.0245, "mean_absolute_difference_as_percent_of_the_mean_size": 6.5, "mean_absolute_difference_in_changes_between_members_as_percent_of_their_mean_size": 4.7}, "RPBE against r²SCAN": {"on_each_member's_sign": {"agree": 2, "disagree": 0}, "on_each_pair's_order": {"agree": 1, "disagree": 0}, "mean_difference": -0.025, "mean_absolute_difference_as_percent_of_the_mean_size": 6.6, "mean_absolute_difference_in_changes_between_members_as_percent_of_their_mean_size": 0.8}}}, {"quantity": "the binding energy of the closest form calculated (r²SCAN's lowest of any within 0.15 Å of the least distance), positive where the two attract, in eV", "methods_and_checks": ["Plane-wave PAW DFT in VASP 6.6.1, at 0 K and with no zero-point energy, in one periodic supercell of the ideal crystal. The learned potential PET-MAD proposed starts, and r²SCAN relaxed them. PBEsol and RPBE are single points on those structures, scaled to each one's own volume, and might themselves prefer others. All three share r²SCAN's corrections for a denser k-mesh and for elastic images. Against five measured pairs of substitutional metals in Cu and Ag, r²SCAN's mean error is 0.03 eV (29%), and it missed our mark on their differences, so close members may be out of order. It binds six measured pairs with interstitial guests in Nb and Ta 8 to 80% too weakly, which met our mark for two interstitials, and missed it for an interstitial with a substitutional guest. Compounds haven't been checked. In three tests in Al and Cu, a larger cell moved r²SCAN's values by 0.001 to 0.08 eV (2 to 60%)."], "members": [{"member": "Cu, with Ag (in place of Cu) and O (between the sites)", "note": "r²SCAN's are 2.26 Å apart.", "r²SCAN": -0.254, "PBEsol": -0.272, "RPBE": -0.203}, {"member": "Mo, with Ag (in place of Mo) and O (between the sites)", "note": "r²SCAN's are 2.11 Å apart. Its own record lists doubts.", "r²SCAN": 0.151, "PBEsol": 0.121, "RPBE": 0.083}], "agreement": {"margin": 0.02, "all methods": {"on_each_member's_sign": {"agree": 2, "disagree": 0}, "on_each_pair's_order": {"agree": 1, "disagree": 0}}, "PBEsol against r²SCAN": {"on_each_member's_sign": {"agree": 2, "disagree": 0}, "on_each_pair's_order": {"agree": 1, "disagree": 0}, "mean_difference": -0.024, "mean_absolute_difference_as_percent_of_the_mean_size": 11.9, "mean_absolute_difference_in_changes_between_members_as_percent_of_their_mean_size": 3.0}, "RPBE against r²SCAN": {"on_each_member's_sign": {"agree": 2, "disagree": 0}, "on_each_pair's_order": {"agree": 1, "disagree": 0}, "mean_difference": -0.0085, "mean_absolute_difference_as_percent_of_the_mean_size": 29.4, "mean_absolute_difference_in_changes_between_members_as_percent_of_their_mean_size": 29.4}}}]}